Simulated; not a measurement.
{"step": "CH2NH2* → CHNH2* + H*", "face": "δ-Ni₂Si(100)", "about": "Part of a network of reactions for the thermal atomic layer deposition of Ni2Si on itself. The slab was cut from the crystal at rev-vdW-DF2's lattice (a = 5.016, b = 3.715, c = 7.040 Å), and is 6.9 Å thick, with its lowest 44% of atoms held and Ni outermost. In rev-vdW-DF2 it had the lowest surface energy, by only 1 to 3%, of 57 endings of 9 low-index faces that aren't polar, each in its smallest cell, at chemical potentials midway between those of the film's equilibria with its two neighbouring solids. In rev-vdW-DF2's tests of this slab with Cl, CO and an adatom, a finer k-mesh than the energies' moved an energy of adsorption by up to 0.007 eV (0.5%), a wider cell (where the site was the same) by 0.009 eV (0.7%), and more held layers by 0.07 eV (5.0%), where the percentages are of those energies' mean size. The film is taken to be this form of the crystal, though it may grow in another, or be amorphous.", "method": "Plane-wave PAW DFT in our DFT code. rev-vdW-DF2 made the structures and vibrations, from starts that learned potentials proposed, and r²SCAN+rVV10, optB88-vdW and RPBE are single points on those structures. optB88-vdW is close kin to rev-vdW-DF2, so their agreement shows little, and RPBE has no dispersion, so it binds large fragments too weakly. A star marks what is adsorbed. Each fragment is alone in its cell on a clean face, where a film that grows is crowded and rough. Energies are electronic, with no zero-point energy unless they say so. The slab is Ni48Si24, with its lowest 32 atoms held, in a cell of 1.05 nm² by 22.5 Å, with a dipole correction. Its k-mesh is 2×2 shifted for structures and 3×3 for energies, which are extrapolated from a Gaussian smearing of 0.2 eV. Each energy had a search for lower electronic states. rev-vdW-DF2's also tested for a magnet, and the other methods have spin only where it found one. Wavenumbers are with the slab held still, so by the reduced mass the stretch of a bond to one of its atoms is too low, by up to about half where that atom is much the lighter. Reactants and products are each at their lowest found, and apart, from runs that aren't among those timed here. Atoms count as bonded within 1.22 times the sum of their covalent radii plus 0.1 Å, and hollows of different stacking aren't told apart.", "search": "The learned potential PET-MAD began 18 scans and 40 guesses with the bonds half made, and refined the lowest, which it also tried at 24 other places. Another learned potential climbed from 32 copies of the lowest tops. DFT tried 3 of the lowest paths, and a lower one may exist. Moves between sites and conformers are taken to be faster than the step. One calculator jumped between all these structures, which is the likely cause of any warning on its trajectory's energy.", "known_errors": ["Against 15 barriers of small molecules on Ru, Rh, Ir and NiAl, derived from measurements (three are those of functionals that match molecular beams, one of them RPBE), the mean absolute error was 0.41 eV (46% of the mean size) in rev-vdW-DF2, 0.50 (55%) in r²SCAN+rVV10, 0.35 (39%) in optB88-vdW and 0.16 (18%) in RPBE. On average rev-vdW-DF2 put the 7 from the gas 0.56 eV (77%) too low, the 5 splittings on the surface 0.29 eV (31%) too low and the 3 recombinations 0.28 eV (22%) too high. In rev-vdW-DF2, 29 differences between them of over 0.2 eV (0.87 on average) were 58% off, and 86% had the right sign. So rev-vdW-DF2 missed our pass mark (0.2 eV and 25%, with differences under 50% off and 85% right in sign). RPBE met it. Trends between faces are barely tested. No measured case had a halogen, a precursor or a large ligand, or was on Mo or a silicide.", "A random 162 steps were searched again on PET-MAD alone, about three times as hard and from another seed. In rev-vdW-DF2 its top was over 0.1 eV lower (about 14% of a typical barrier) in 24, and that much higher in 11. Only 10 of the lower ones were converged saddles that lead to the products, and those were at most 0.5 eV lower.", "As a test of the program alone, VASP made r²SCAN+rVV10 single points on the same structures for 1099 steps of smaller fragments without spin. Its barriers differed from our DFT code's by a mean 0.004 eV (0.6% of their mean size), and by at most 0.03."], "outcome": "The top is a saddle that was converged on DFT's forces, with a negative curvature along its mode. DFT relaxations from its two sides gave the structures before and after it. Those could stop at 0.05 eV/Å, so either may be a shelf and no true minimum.", "top_above_the_reactants_eV": {"rev-vdW-DF2": 0.79, "r²SCAN+rVV10": 0.79, "optB88-vdW": 0.89, "RPBE": 0.9, "range": "0.11 eV, 13% of their mean size (0.10 eV without RPBE)"}, "reaction_energy_eV": {"rev-vdW-DF2": 0.36, "r²SCAN+rVV10": 0.34, "optB88-vdW": 0.45, "RPBE": 0.45, "range": "0.11 eV, 27% of their mean size (0.11 eV without RPBE)", "signs": "agree"}, "rates": {"about": "By transition-state theory, at kT/h over the highest in free energy of the top and the two sides, with no tunnelling, diffusion or count of equivalent paths. Where two fragments meet, a constant is per site, and is to be multiplied by both coverages. The adsorbate's atoms vibrate harmonically on a rigid slab, with imaginary modes and those under 50 cm⁻¹ raised to that, which understates the entropy of what is loosely bound.", "°C": [200, 300, 400], "forward": {"rev-vdW-DF2_zero_point_change_to_the_top_eV": -0.16, "rev-vdW-DF2_prefactor_over_the_top_at_300_°C_per_s": "7.7e+12", "log10_rate_constant_per_s": {"rev-vdW-DF2": [6.1, 7.3, 8.2], "r²SCAN+rVV10": [6.1, 7.3, 8.2], "optB88-vdW": [5.0, 6.5, 7.5], "RPBE": [4.8, 6.3, 7.4], "range": [1.3, 1.0, 0.8], "range_without_RPBE": [1.1, 0.8, 0.7]}}, "backward": {"rev-vdW-DF2_zero_point_change_to_the_top_eV": -0.01, "rev-vdW-DF2_prefactor_over_the_top_at_300_°C_per_s": "9.2e+12", "log10_rate_constant_per_s": {"rev-vdW-DF2": [8.5, 9.4, 9.9], "r²SCAN+rVV10": [8.3, 9.2, 9.8], "optB88-vdW": [8.3, 9.2, 9.8], "RPBE": [8.2, 9.1, 9.7], "range": [0.3, 0.3, 0.2], "range_without_RPBE": [0.2, 0.2, 0.1]}}}, "in_rev-vdW-DF2": {"apart": {"CH2NH2*": "C to 1 Ni; N to 1 Ni", "CHNH2*": "C to 1 Ni and 1 Si; N to 1 Ni", "H*": "H to 2 Ni"}, "along_the_path": {"before": {"eV_against_the_top_on_the_structures_mesh": -0.82, "parting_C1–H2_Å": 1.11, "bonded": "C to 1 Ni; N to 1 Ni"}, "top": {"eV_against_the_top_on_the_structures_mesh": 0.0, "parting_C1–H2_Å": 1.75, "bonded": "C to 2 Ni; H to 1 Ni; N to 1 Ni"}, "after": {"eV_against_the_top_on_the_structures_mesh": -0.16, "parting_C1–H2_Å": 2.74, "bonded": "C to 2 Ni; H to 1 Ni and 1 Si; N to 1 Ni"}}, "at_the_top": {"bonds_to_the_slab_Å": {"C1–Ni(s)": [1.9, 2.06], "H2–Ni(s)": [1.5], "N4–Ni(s)": [2.03]}, "own_bonds_Å": {"C1–H3": 1.1, "C1–N4": 1.41, "N4–H5": 1.02, "N4–H6": 1.02}, "bader_charge_e": -0.12, "bader_charges_e": {"C1": 0.17, "H2": -0.09, "H3": 0.06, "N4": -1.07, "H5": 0.4, "H6": 0.41}, "work_function_eV": {"clean": 4.95, "with_it": 4.04}, "d_band_centre_of_the_bonded_atoms_when_clean_eV": -1.33, "largest_move_of_a_slab_atom_Å": 0.54, "wavenumbers_cm-1": "584i 116 229 290 359 455 493 628 716 883 1041 1122 1295 1564 1843 3019 3363 3469", "structure_Å": "C1 0.00 0.00 1.28; H2 -0.89 1.48 1.59; H3 -0.62 -0.76 1.77; N4 1.26 0.10 1.89; H5 1.44 -0.42 2.75; H6 1.75 1.00 1.84; Ni(s) -0.79 1.27 0.11; Ni(s) 1.47 -0.82 0.09"}}, "run_times": ["a search for a fragment's poses with the learned potential PET-MAD (78 atoms): 141 s on 16 vCPUs (Intel Xeon).", "a search for a step's saddles with the learned potential PET-MAD (78 atoms): 1,082 s on 16 vCPUs (Intel Xeon).", "rev-vdW-DF2 search for a saddle and its ends in our DFT code, with the learned potential PET-MAD choosing the steps (78 atoms): 810 s on 16 vCPUs (Intel Xeon).", "rev-vdW-DF2 relaxation of a slab in our DFT code (72 atoms): 23 s on 16 vCPUs (AMD EPYC).", "rev-vdW-DF2 single point on a slab in our DFT code, with a search for lower electronic states, 3 runs (72 to 78 atoms): 21 to 497 s each on 16 vCPUs (AMD EPYC).", "r²SCAN+rVV10 single point on a slab in our DFT code, with a search for lower electronic states, 2 runs (72 to 78 atoms): 89 to 284 s each on 16 vCPUs (AMD EPYC, Intel Xeon).", "optB88-vdW single point on a slab in our DFT code, with a search for lower electronic states, 2 runs (72 to 78 atoms): 32 to 43 s each on 16 vCPUs (AMD EPYC).", "RPBE single point on a slab in our DFT code, with a search for lower electronic states, 2 runs (72 to 78 atoms): 26 to 32 s each on 16 vCPUs (AMD EPYC).", "searches for saddles and their ends with a learned potential, and not DFT (78 atoms): 8 s on one shared H100.", "rev-vdW-DF2 force constants of an adsorbate by finite differences in our DFT code (78 atoms): 672 s on 16 vCPUs (Intel Xeon)."]}